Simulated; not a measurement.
{"formula": "Ni8As2P", "space_group": "Immm", "property": "Bader charges", "method": {"name": "r²SCAN, with Bader's analysis of the density", "program": "our DFT code", "known_error": "In our tests on over 100 crystals, our DFT code's and VASP's mean charges of an element differed by 0.01 e in the median, and by about 0.3 e at most, in perchlorates, where our DFT code's match a calculation with all the electrons."}, "notes": ["A Bader charge is not an oxidation state: in a salt it's usually smaller, and in an alloy it also counts how the atoms share the space.", "Our own script averages the atoms' charges, and gives any maximum of the density on a bond between two like atoms of a non-metal or metalloid to those atoms.", "Electrons between the atoms, as in an electride, count as an atom's unless the density has a maximum there."], "structure": {"cell": {"a": 3.607, "b": 6.63, "c": 10.509}, "sites": [["Ni", "4g", 0, 0.308, 0], ["Ni", "4i", 0, 0, 0.128], ["Ni", "8l", 0, 0.239, 0.3372], ["As", "4j", 0.5, 0, 0.3174], ["P", "2b", 0, 0.5, 0.5]], "relaxed_in": "r²SCAN", "starting_structure": "a calculated one from the Alexandria database"}, "values": {"mean_charges_e": {"Ni": 0.1, "As": -0.23, "P": -0.32}, "mean_basin_volumes_Å3": {"Ni": 10.6, "As": 14.3, "P": 12.6}}, "ground_state": {"method": "r²SCAN", "program": "our DFT code", "energy_above_hull_meV_per_atom": 89, "magnetic_order": "none"}, "notes_on_the_results": {"notes": ["The remaining notes are on the crystal's structure and ground state.", "Another structure of this formula, one from Alexandria in space group C2/m, lies 55 meV per atom below the crystal."]}, "run_times": {"this_property": ["Our DFT code, r²SCAN single point with Bader charges (11 atoms, 675 k-points): 80 s on 4 vCPUs (Intel Xeon)."]}}